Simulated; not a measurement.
{"formula": "PbZrO3", "space_group": "Pbam", "property": "effective masses", "method": {"name": "r²SCAN without spin–orbit coupling or phonons, as the bare bands' conductivity masses, averaged over each edge's carriers at 300 K", "program": "The DFT code and BoltzTraP2 26.3.1", "known_error": "Without spin–orbit coupling, masses in compounds of Tl, Pb, Bi, Po or At can be far off, and in our tests on two lead chalcogenides were about four times the measured ones or more."}, "notes": ["A carrier's mass is the harmonic mean over directions.", "The distance to the next band is the least at one k-point, among the states within 0.1 eV of the edge.", "Spin–orbit coupling on its heavy atoms can change the masses markedly.", "The remaining notes are on the crystal's structure and ground state.", "The gap in r²SCAN is typically 20 to 30% too narrow, by our tests.", "With spin–orbit coupling a gap in r²SCAN is usually too narrow, so it needn't be nearer the real one than the gap without."], "caution": "The crystal's structure or ground state is in some doubt; see the notes after the results.", "values": {"electron_mass_mₑ": 0.4, "electron_masses_by_direction_mₑ": {"along c": 0.28, "along b": 0.42, "along a": 0.66}, "electron_density_of_states_mass_mₑ": 0.42, "effective_density_of_conduction_states_at_300_K_per_cm3": 6.7e+18, "conduction_bottom_at": "Γ", "distance_to_the_next_conduction_band_eV": 0.47, "hole_mass_mₑ": 0.87, "hole_masses_by_direction_mₑ": {"along c": 0.68, "along b": 0.86, "along a": 1.2}, "hole_density_of_states_mass_mₑ": 1.4, "effective_density_of_valence_states_at_300_K_per_cm3": 4.2e+19, "valence_top_at": "Γ", "distance_to_the_next_valence_band_eV": 0.0}, "structure": {"cell": {"a": 5.915, "b": 11.827, "c": 8.219}, "sites": [["Pb", "4g", 0.2032, 0.1298, 0], ["Pb", "4h", 0.1942, 0.1237, 0.5], ["Zr", "8i", 0.2398, 0.376, 0.2504], ["O", "4e", 0, 0, 0.2966], ["O", "4f", 0, 0.5, 0.2691], ["O", "4g", 0.1987, 0.9036, 0], ["O", "4h", 0.2235, 0.8446, 0.5], ["O", "8i", 0.0326, 0.2383, 0.2201]], "relaxed_in": "r²SCAN", "starting_structure": "a measured one from the Crystallography Open Database"}, "ground_state": {"method": "r²SCAN", "program": "dft", "energy_above_hull_meV_per_atom": 34, "magnetic_order": "none"}, "notes_on_the_results": {"notes": ["The remaining notes are on the crystal's structure and ground state.", "The ground state's band edges weren't searched for again with spin–orbit coupling, so its gap with that may be too wide."]}, "run_times": {"this_property": ["r²SCAN single point with band energies, 6 runs (40 atoms, 16 k-points): from 16 s (bands at 26 k-points) to 2.0 min (bands at 320 k-points) on 16 vCPUs, summing to 8.6 min.", "BoltzTraP2, band interpolation and Boltzmann transport (40 atoms, 7 bands, 531 irreducible k-points): 8 s on 4 vCPUs (Intel Xeon).", "Together these used 2.3 vCPU-hours."]}}